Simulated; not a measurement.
{"formula": "AgBiTe2", "space_group": "R-3m", "property": "effective masses", "method": {"name": "HSE06 with spin–orbit coupling and without phonons, as the bare bands' conductivity masses, averaged over each edge's carriers at 300 K", "program": "dft"}, "notes": ["Coordinates of k are in the reciprocal axes of the conventional cell.", "The remaining notes are on the crystal's structure and ground state.", "r²SCAN+rVV10 puts Cu's and Ag's filled d levels too high, so such a compound's gap is typically 0.6 to 1.1 eV too narrow, and can close."], "caution": "Some of these results are doubtful; see the notes after them.", "structure": {"cell": {"a": 4.382, "c": 20.951}, "sites": [["Ag", "3a", 0, 0, 0], ["Bi", "3b", 0, 0, 0.5], ["Te", "6c", 0, 0, 0.2559]], "relaxed_in": "r²SCAN+rVV10", "starting_structure": "a calculated one from the Materials Project"}, "values": {"electron_mass_mₑ": 0.18, "electron_density_of_states_mass_mₑ": 0.69, "effective_density_of_conduction_states_at_300_K_per_cm3": 1.4e+19, "hole_mass_mₑ": 0.19, "hole_density_of_states_mass_mₑ": 0.87, "effective_density_of_valence_states_at_300_K_per_cm3": 2e+19}, "ground_state": {"method": "r²SCAN+rVV10", "program": "dft", "energy_above_hull_meV_per_atom": 13, "magnetic_order": "none"}, "notes_on_the_results": {"notes": ["Electrons at 300 K, from the DFT code's levels in HSE06, with spin–orbit coupling. The sums are on a k-mesh of 122,880 points, which is filled where there are carriers. HSE06's levels were found at 785 distinct points, and give a gap of 0.15 eV. Of the electrons, 12% lie in one valley at Γ, 44% in three valleys at the zone-boundary point k = (0.5, 0, 0.5), 0.01 eV further from the gap and 43% in six valleys near k = (0.23, 0.23, 1.5), 0.02 eV further from the gap.", "Over all their valleys, the conductivity mass is 0.18 mₑ in the ab plane and 0.18 along c, with a harmonic mean of 0.18. The density-of-states mass is 0.69 mₑ, and so the complexity factor is 7.4, which is that mass over the conductivity mass's harmonic mean in all three directions, both unrounded, to the power 3/2. Among the calculated states within 0.1 eV of the edge and the valleys within 0.2 eV, the next band lies at least 1.52 eV higher at the same wavevector.", "HSE06 can misplace one valley against another by 0.1 eV. The assured values, the least that are left with any one moved that far, though none beyond 0.2 eV is moved towards the edge, are 0.19 mₑ for the density-of-states mass and 1.3 for the complexity factor. With such a move either way, of the farther valleys too, or with none, the conductivity mass is estimated at 0.12 to 0.18 mₑ in whichever direction is then lightest, and 0.18 to 0.49 in the heaviest.", "By our limits, HSE06 was made self-consistent on a thinned k-mesh here. In our tests such a mesh left light masses up to 7% off where the direct gap was under 0.8 eV.", "The least direct gap is only 0.52 eV. Light masses often go nearly as that gap, and then share HSE06's error in it. Their mean at 300 K can be well above the mass at the edge itself.", "Holes at 300 K, from the DFT code's levels in HSE06, with spin–orbit coupling. The sums are on a k-mesh of 69,120 points, which is filled where there are carriers. HSE06's levels were found at 1,119 distinct points, and give a gap of 0.15 eV. The holes lie in six valleys near k = (0.2, 0.2, 0). Another maximum is 0.12 eV further from the gap, in six valleys near k = (0.12, 0, 1.07).", "Over all their valleys, the conductivity mass is 0.19 mₑ in the ab plane and 0.19 along c, with a harmonic mean of 0.19. The density-of-states mass is 0.87 mₑ, and so the complexity factor is 10.0, which is that mass over the conductivity mass's harmonic mean in all three directions, both unrounded, to the power 3/2. Among the calculated states within 0.1 eV of the edge and the valleys within 0.2 eV, the next band lies at least 0.43 eV lower at the same wavevector.", "HSE06 can misplace one valley against another by 0.1 eV. The assured values, the least that are left with any one moved that far, though none beyond 0.2 eV is moved towards the edge, are 0.86 mₑ for the density-of-states mass and 9.8 for the complexity factor. With such a move either way, of the farther valleys too, or with none, the conductivity mass is estimated at 0.18 to 0.19 mₑ in whichever direction is then lightest, and 0.19 to 0.25 in the heaviest.", "The remaining notes are on the crystal's structure and ground state.", "Learned potentials relaxed some other structures of this formula and put them higher, and DFT didn't calculate them, so one may still be lower."], "on_the_method": {"known_error": "We have no test on so narrow a gap, and in our tests on 15 crystals without moments and with gaps over 1 eV, HSE06's electron masses were typically 10% from the measured ones, while holes' are less sure."}}, "run_times": {"this_property": ["HSE06 single point with band energies (4 atoms, 196 k-points, bands at 10 k-points): 2.5 min on 16 vCPUs (Intel Xeon).", "HSE06 single point (4 atoms, 196 k-points): 38 s on 16 vCPUs (Intel Xeon).", "r²SCAN single point with band energies, 2 runs (4 atoms, 49 k-points, bands at 62 k-points): 5 to 6 s each on 4 vCPUs (AMD EPYC).", "r²SCAN+SOC single point with band energies, 2 runs (4 atoms, 49 k-points, bands at 62 k-points): 30 to 33 s each on 4 vCPUs (AMD EPYC).", "HSE06+SOC single point with band energies, 79 runs (4 atoms, 64 k-points): from 44 s (bands at 1 k-point) to 16 min (bands at 29 k-points) on 16 vCPUs, summing to 9.6 h.", "Together these used 154 vCPU-hours."]}}